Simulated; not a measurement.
{"property": "adsorption energy", "adsorbate": "NH3", "adsorbate_name": "ammonia", "adsorbate_formula": "H3N", "surface": "bare bixbyite Y₂O₃(111)", "series": ["Adsorption of the hydrides of C, N, O and F on bare bixbyite Y₂O₃(111), changing the element", "Adsorption of the hydrides of group 15 on bare bixbyite Y₂O₃(111), changing the element", "Adsorption of NHx on bare bixbyite Y₂O₃(111), changing the number of H", "Adsorption of NH3 on bare oxides, changing the oxide", "Adsorption of NH3 on bixbyite Y₂O₃(111), changing how the surface is ended"], "definition": "The energy of the slab with one adsorbate, less those of the relaxed clean slab and the free adsorbate, so that a negative one means binding. It has no zero-point, thermal or spin–orbit term.", "method": "Plane-wave PAW DFT, with a dipole correction and Gaussian smearing of 0.01 eV, extrapolated to none. r²SCAN+rVV10 relaxed the slabs at a cutoff of 570 eV with the Γ point. rev-vdW-DF2, RPBE-D3, HSE06-D3 and ωB97M-V are self-consistent single points on those structures, at 510 eV (570 for ωB97M-V). D3 is the dftd3 library's, with zero damping for RPBE and Becke–Johnson damping for HSE06. The free adsorbate is in a box, at Γ. The DFT code's cutoffs are the middle of a smooth edge, and its single points have its search for lower electronic states. The slab's runs have no spin, and that with the adsorbate was tested for a magnetic state.", "slab": "The slab was cut from the bulk crystal, with 3 trilayers, of which the lowest is held. Its back is bare and relaxed. Its cell has 72 O and 48 Y, and one adsorbate on one side, which is 0.52 per nm².", "search": "The learned potential PET-MAD with D3 proposed poses from 80 starts and 48 further moves. DFT took a few steps in 10 trials, and went on to relax 4. The search was for the whole molecule, and didn't look for its reactions, whose products may lie much lower. Starts were put in contact, so a barrier may lie between the gas and a structure here.", "known_errors": "Against 25 measured energies of small molecules on bare MgO, TiO₂ and ZnO, r²SCAN+rVV10 passed our check. It missed them by 0.12 eV on average (20% of their mean), always binding too strongly, and changes between like cases by 0.08 eV (23%). The other methods' errors in the energies were 9% in rev-vdW-DF2, 17% in RPBE-D3, 24% in HSE06-D3 and 19% in ωB97M-V. In 76 adsorptions of molecules on silicon and, less often, its oxide and nitride, mostly weak ones, the mean differences from our values corrected to CCSD(T) were 8% (0.05 eV) for r²SCAN+rVV10, 10% for rev-vdW-DF2, 12% for ωB97M-V, 15% for RPBE-D3 and 17% for HSE06-D3. In 70 random cases, two searches that were at least as thorough as this one differed by over 0.05 eV in five (by up to 1.2 eV, or about 50%), and in a sixth only one of them found a minimum with the molecule whole. So a lower structure is missed in a few per cent or more. In 25 cases, 1.3 to 2 times the area moved the energy by 0.02 eV on average (1%), and 0.19 at most. In 27 cases on nine crystalline faces, a slab half as thick again moved it by 0.01 eV on average (1%) and 0.08 at most, but on rutile TiO₂(110) the thickness moved it by up to 0.3 eV (12%).", "adsorption_energy_eV": {"r²SCAN+rVV10": -0.99, "rev-vdW-DF2": -0.91, "RPBE-D3": -0.84, "HSE06-D3": -0.99, "ωB97M-V": -1.0}, "agreement": "The 5 functionals agree on the sign. They span 0.16 eV, or 16% of r²SCAN+rVV10's value.", "log10_of_the_desorption_rate_per_s": {"about": "Only an estimate, which takes the binding energy for the barrier. Its prefactor of 1e15 per second is assumed, and could be off by two or three powers of ten. Each 0.1 eV of error in the energy is about another, and r²SCAN+rVV10 mostly binds too strongly, so the true rate is probably higher, and may lie outside the range. A reaction may come first.", "150 °C": {"r²SCAN+rVV10": 3, "range_over_the_functionals": [3, 5]}, "300 °C": {"r²SCAN+rVV10": 6, "range_over_the_functionals": [6, 8]}}, "in_r²SCAN+rVV10": {"geometry": {"about": "A bond here is a distance within 0.4 Å of the sum of two covalent radii, or 0.3 Å with H.", "binding": "Its N is bonded to 1 Y of the surface. It donates 1 hydrogen bond.", "bonds_to_the_surface": {"adsorbate N (which had bonds to 3 H) to surface Y (which had bonds to 5 O)": {"ang": [2.56], "bond_index_ICOBI": [0.28]}}, "hydrogen_bonds_ang": [{"adsorbate N–H···O": 2.05}], "height_of_its_lowest_N_over_the_outermost_O_ang": 1.6, "its_most_changed_bonds_free_and_adsorbed_ang": {"N–H": [[1.013, 1.028], [1.013, 1.015], [1.013, 1.012]]}, "angles_free_and_adsorbed_deg": {"at its bonded N": [[106.4, 106.5, 106.5], [107.3, 107.6, 108.3]]}, "largest_move_in_the_slab_but_for_H_ang": {"Y": 0.08}, "shortest_distance_to_its_periodic_images_ang": 13.34}, "parts_of_the_energy_eV": {"straining_the_slab": 0.06, "straining_the_adsorbate": 0.01, "joining_the_two_in_those_shapes": -1.06}, "rVV10's_term_within_the_whole_eV": -0.11, "bader_charges_e": {"net_on_the_adsorbate's_atoms": 0.01, "at_its_closest_bonds_before_and_after": {"adsorbate N (which had bonds to 3 H)": [-1.05, -1.19], "surface Y (which had bonds to 5 O)": [2.18, 2.2]}}, "dipole_of_the_free_adsorbate_debye": 1.5, "shift_of_the_vacuum_level_on_adsorption_eV": -0.3, "vibrations": {"about": "Harmonic and unscaled. The slab is fixed but for atoms bonded to the adsorbate (unless 6.5 or more times as heavy as their partner), so some modes are partly the slab's. The zero-point change is with all of it fixed. The adsorbed list has only modes with over 12% of their kinetic energy on the adsorbate. Modes against the surface are rough, and those under 100 cm⁻¹ aren't listed.", "free_per_cm": [3594, 3594, 3467, 1668, 1667, 1039], "adsorbed_per_cm": [3585, 3512, 3283, 1676, 1633, 1143, 533, 399, 272, 201, 155, 106], "change_of_zero_point_energy_on_adsorption_eV": 0.08}, "other_relaxed_structures": [{"binding": "Its N is bonded to 1 Y of the surface.", "closest_bonds": ["adsorbate N (which had bonds to 3 H) to surface Y (which had bonds to 5 O), 2.67 Å"], "energy_from_the_same_zero_eV": -0.95}], "structure": {"about": "In Å, from the slab's nearest atom, with z along the outward normal.", "cell_ang": [[14.966, 0.0, 0.0], [-7.483, 12.961, 0.0], [0.0, 0.0, 25.0]], "adsorbate": ["N 1.76 1.56 1.58", "H 2.47 1.03 2.07", "H 1.57 2.38 2.14", "H 0.91 0.98 1.56"], "nearest_atoms_of_the_slab": ["O 0.00 0.00 0.00", "Y 1.90 0.84 -0.87", "O 3.85 -0.13 -0.34", "O 0.36 2.19 -1.83", "Y -1.61 1.03 -1.07", "O 3.43 2.32 -1.68", "Y 0.02 -2.06 -0.79", "O -2.01 3.12 -0.46", "Y 5.42 1.28 -0.84", "O 1.71 -1.02 -2.08"]}}, "orbital_levels_from_the_vacuum_eV": {"about": "A thin slab's edges differ from a thick crystal's, and may be those of either face. An empty level within 1.2 eV of the vacuum is left out.", "r²SCAN+rVV10": {"clean_slab_over_the_whole_zone": {"highest_filled": -5.7, "lowest_empty": -2.19}, "free_adsorbate": {"highest_filled": -6.49}, "with_the_adsorbate_on_the_mesh": {"highest_filled": -5.4, "lowest_empty": -1.9, "shares_of_those_on_the_adsorbate": [0.0, 0.04]}}, "HSE06": {"clean_slab_over_the_whole_zone": {"highest_filled": -6.37, "lowest_empty": -1.99}, "free_adsorbate": {"highest_filled": -7.36}, "with_the_adsorbate_on_the_mesh": {"highest_filled": -6.07, "lowest_empty": -1.71, "shares_of_those_on_the_adsorbate": [0.0, 0.07]}}}, "runs_below": "They are those on the slab with its adsorbate, and any that ran out of memory. The references' had like inputs, and are left out with their warnings. The first steps were stopped after six on purpose, which the DFT code can call a failure.", "run_times": ["search for poses with the learned potential PET-MAD-S 1.6.0 and D3 (124 atoms): 1,554 s on 16 vCPUs (AMD EPYC).", "r²SCAN+rVV10 first steps from several poses in the DFT code, 3 runs (124 atoms): 349 to 695 s each on 8 vCPUs (AMD EPYC).", "r²SCAN+rVV10 relaxation, 4 runs (124 atoms): 64 to 195 s each on 8 vCPUs (AMD EPYC).", "r²SCAN+rVV10 forces at displaced structures, for vibrations, in the DFT code (124 atoms): 1,383 s on 8 vCPUs (AMD EPYC).", "run in the DFT code that needed more memory, 2 runs: 192 to 234 s each on 8 vCPUs (AMD EPYC).", "r²SCAN+rVV10 single point, 2 runs (124 atoms): 180 to 242 s each on 16 vCPUs (AMD EPYC).", "rev-vdW-DF2 and RPBE single points (124 atoms): 61 s on 8 vCPUs (AMD EPYC).", "HSE06 single point (124 atoms): 22 s on one H200.", "ωB97M-V single point (124 atoms): 33 s on one H200."]}